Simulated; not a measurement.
{"material": "amorphous Ti₇₇Ta₁₃Bi₅Ga₅ oxide", "family": "optical oxide films and glasses", "design": {"base": "Ti", "second": "Ta", "second_percent": 13, "third": "Bi", "third_percent": 5, "fourth": "Ga", "fourth_percent": 5}, "nominal_atomic_percent": {"Bi": 1.66, "Ga": 1.66, "O": 66.83, "Ta": 4.31, "Ti": 25.54}, "method": "One cell of this glass, which learned potentials quenched from the melt and DFT then relaxed. One cell's values scatter about the glass's. Springs kept the hot anions from pairing. So fast a quench leaves more disorder than a real glass has, and the composition may really crystallise or unmix. VASP then calculated the cells in r²SCAN+rVV10 at one k-point, without spin. A cell counts as relaxed if no force is over 0.15 eV/Å. A learned potential proposes how the ions follow a strain or a field, and directions in which it slides are pinned. That can leave one cell's modulus a fifth too high. The moduli are Voigt's averages, an upper bound. Neighbours are counted within 1.32 times the cation's usual distance to its three nearest anions, and their means are over the cations. The mean bond length averages each kind of bond's median. The formation energy is from the elements' crystals and molecules, whose runs had their own cutoff and k-meshes, with no correction. The electrons' responses are plain r²SCAN's. The spectrum is of independent electrons on a finer mesh, with the empty bands raised by HSE06's shift. Tauc's line is fitted where α is 30,000 to 200,000 per cm, and no gap is given where it ends well below the cells' lowest transitions. The index is at 633 nm, from ε∞ in a finite field, with that spectrum's dispersion.", "check_against_measurements": {"summary": "Against measurements on dense films and bulk glasses of oxides and oxynitrides, this method's mean error, and its root-mean-square error in a change, were: density 1% low and 5% (45 cases); Young's modulus 18% low and 21% (29 cases); index 1% high and 3% (34 cases); dielectric constant κ 3% low and 37% (76 cases); Tauc gap 13% low and 23% (31 cases, and 1 with no value). Over amorphous materials of all sorts, they were 1% high and 2% for 50 bond lengths, and 1% high and 13% for 53 coordination numbers. No formation energy or thermal conductivity was compared.", "properties": {"density": {"bar": "met", "least_change_taken_as_resolved": "12%"}, "Young's modulus": {"bar": "missed, with an error in a change of 21% (23% among films), against a bar of 11% and 64% for predicting no change", "least_change_taken_as_resolved": "26%"}, "refractive index": {"bar": "missed, with an error in a change of 4.1% among films, against a bar of 3.5% and 19% for predicting no change", "least_change_taken_as_resolved": "7%"}, "dielectric constant κ": {"bar": "missed, with an error in a change of 37% (45% among films), against a bar of 15% and 90% for predicting no change", "least_change_taken_as_resolved": "57%"}, "Tauc gap": {"bar": "missed, with an error in a change of 23%, against a bar of 9% and 39% for predicting no change", "least_change_taken_as_resolved": "26%"}, "mean bond length": {"bar": "missed, with an error in a change of 2.7% among films, against a bar of 2% and 22% for predicting no change", "least_change_taken_as_resolved": "4%"}, "mean coordination number": {"bar": "missed, with an error in a change of 13% (15% among films), against a bar of 10% and 69% for predicting no change", "least_change_taken_as_resolved": "17%"}}}, "atoms_in_the_cell": {"Bi": 2, "Ga": 2, "O": 66, "Ta": 4, "Ti": 25}, "density_g_per_cm3": 5.007, "youngs_modulus_gpa": 110.344, "mean_coordination": 5.606, "mean_bond_length_angstrom": 1.977, "formation_energy_ev_per_atom": -3.097, "bulk_modulus_gpa": 94.891, "shear_modulus_gpa": 42.239, "failures": [], "structure_from_the_learned_potential": {"cubic_cell_side_angstrom": 10.538, "positions_angstrom": {"Bi": [[9.876, 2.672, 5.418], [10.26, 4.444, 9.045]], "Ga": [[5.07, 9.195, 1.949], [7.147, 10.066, 10.191]], "O": [[1.359, 6.578, 1.683], [3.994, 5.688, 2.4], [1.554, 1.4, 1.578], [10.008, 7.065, 9.524], [9.91, 10.085, 0.451], [2.309, 1.967, 5.719], [7.379, 0.834, 4.149], [8.319, 0.993, 9.718], [5.171, 0.457, 2.483], [9.618, 0.832, 2.578], [3.6, 3.884, 0.738], [2.356, 5.734, 4.827], [0.019, 2.547, 10.381], [7.283, 5.608, 2.481], [5.887, 0.647, 9.26], [8.152, 9.987, 6.405], [9.291, 4.716, 5.995], [3.813, 9.209, 8.937], [6.126, 3.504, 9.461], [8.557, 3.316, 8.424], [7.522, 10.298, 1.521], [4.729, 7.277, 5.441], [2.913, 0.204, 3.961], [8.695, 8.723, 3.975], [5.645, 7.729, 8.026], [3.183, 2.774, 3.226], [8.578, 7.822, 1.556], [9.569, 3.785, 2.897], [6.444, 6.474, 10.321], [0.943, 5.481, 7.219], [2.905, 8.054, 3.483], [1.859, 5.961, 9.671], [3.845, 1.283, 7.574], [10.155, 6.139, 3.647], [0.894, 7.855, 5.366], [2.122, 3.635, 9.048], [5.98, 3.013, 2.448], [7.249, 6.601, 5.013], [5.073, 1.863, 5.172], [2.832, 9.545, 6.111], [7.957, 5.935, 8.457], [3.02, 7.159, 7.425], [4.395, 5.677, 9.116], [3.309, 9.701, 1.525], [3.184, 3.987, 6.835], [2.043, 1.177, 9.223], [5.69, 8.959, 0.225], [8.215, 8.689, 9.574], [10.468, 9.425, 7.674], [5.272, 9.989, 6.117], [6.902, 2.017, 6.855], [1.388, 8.786, 10.312], [1.286, 4.205, 1.218], [0.741, 9.075, 2.634], [4.616, 4.438, 4.53], [9.381, 7.169, 6.344], [3.556, 7.35, 0.554], [7.369, 3.617, 4.522], [0.344, 2.594, 7.321], [3.772, 1.485, 0.417], [9.235, 5.317, 0.623], [6.29, 4.785, 6.905], [0.208, 10.254, 5.038], [0.895, 3.968, 4.851], [5.846, 7.989, 3.041], [7.971, 2.425, 1.371]], "Ta": [[10.241, 8.889, 9.432], [3.959, 0.469, 9.29], [9.453, 9.526, 2.4], [0.36, 5.986, 5.402]], "Ti": [[2.058, 2.596, 0.173], [6.767, 0.464, 5.831], [7.988, 5.901, 6.539], [6.145, 5.162, 8.823], [9.45, 1.444, 0.71], [10.463, 5.195, 2.012], [4.881, 7.617, 9.705], [8.274, 6.882, 10.427], [2.102, 2.366, 7.682], [4.393, 3.884, 2.454], [4.33, 8.299, 6.833], [2.689, 5.585, 0.691], [7.772, 3.926, 2.673], [9.695, 9.074, 5.99], [2.051, 8.311, 1.37], [7.257, 2.231, 8.721], [3.119, 0.945, 2.251], [6.825, 1.186, 2.485], [7.471, 7.266, 3.352], [1.744, 9.276, 4.574], [2.781, 3.724, 5.039], [5.937, 3.508, 5.554], [3.717, 0.658, 5.651], [3.792, 6.614, 4.044], [2.64, 5.55, 8.06]]}}, "structure_relaxed_by_dft": {"cubic_cell_side_angstrom": 10.543, "positions_angstrom": {"Bi": [[9.887, 2.659, 5.377], [10.275, 4.43, 9.009]], "Ga": [[5.057, 9.194, 1.964], [7.136, 10.072, 10.203]], "O": [[1.341, 6.581, 1.685], [3.976, 5.69, 2.4], [1.567, 1.428, 1.586], [10.013, 7.069, 9.574], [9.907, 10.088, 0.459], [2.318, 1.978, 5.71], [7.395, 0.843, 4.151], [8.31, 0.992, 9.725], [5.171, 0.46, 2.489], [9.638, 0.848, 2.575], [3.589, 3.881, 0.747], [2.373, 5.758, 4.841], [0.017, 2.534, 10.375], [7.255, 5.613, 2.487], [5.877, 0.65, 9.25], [8.158, 9.984, 6.405], [9.311, 4.709, 6.006], [3.815, 9.203, 8.929], [6.14, 3.511, 9.473], [8.558, 3.286, 8.397], [7.542, 10.309, 1.533], [4.741, 7.287, 5.447], [2.913, 0.212, 3.963], [8.695, 8.719, 3.986], [5.647, 7.722, 8.034], [3.2, 2.785, 3.238], [8.557, 7.83, 1.574], [9.576, 3.777, 2.91], [6.44, 6.484, 10.323], [0.958, 5.488, 7.229], [2.907, 8.061, 3.475], [1.877, 5.969, 9.674], [3.838, 1.269, 7.564], [10.16, 6.143, 3.658], [0.888, 7.871, 5.357], [2.122, 3.64, 9.053], [5.986, 3.017, 2.474], [7.269, 6.581, 5.008], [5.071, 1.875, 5.167], [2.838, 9.548, 6.101], [7.967, 5.93, 8.47], [3.034, 7.159, 7.428], [4.403, 5.674, 9.115], [3.299, 9.716, 1.526], [3.188, 3.984, 6.845], [2.045, 1.186, 9.223], [5.677, 8.976, 0.233], [8.213, 8.688, 9.59], [10.466, 9.408, 7.676], [5.28, 9.992, 6.107], [6.89, 2.008, 6.852], [1.385, 8.798, 10.328], [1.275, 4.208, 1.202], [0.736, 9.085, 2.628], [4.624, 4.453, 4.536], [9.393, 7.16, 6.345], [3.554, 7.353, 0.556], [7.395, 3.619, 4.526], [0.358, 2.627, 7.313], [3.776, 1.491, 0.416], [9.212, 5.315, 0.661], [6.307, 4.78, 6.91], [0.203, 10.274, 5.033], [0.913, 3.984, 4.837], [5.824, 7.976, 3.057], [7.963, 2.426, 1.378]], "Ta": [[10.238, 8.894, 9.444], [3.95, 0.458, 9.294], [9.444, 9.545, 2.41], [0.374, 5.981, 5.408]], "Ti": [[2.054, 2.594, 0.175], [6.783, 0.453, 5.835], [8.011, 5.9, 6.542], [6.162, 5.163, 8.821], [9.441, 1.448, 0.703], [10.461, 5.194, 2.019], [4.881, 7.613, 9.716], [8.272, 6.889, 10.458], [2.119, 2.372, 7.672], [4.402, 3.898, 2.447], [4.332, 8.305, 6.839], [2.673, 5.584, 0.699], [7.775, 3.936, 2.668], [9.71, 9.07, 5.981], [2.043, 8.312, 1.382], [7.246, 2.223, 8.714], [3.135, 0.95, 2.258], [6.826, 1.196, 2.493], [7.467, 7.269, 3.358], [1.744, 9.284, 4.572], [2.79, 3.726, 5.035], [5.946, 3.516, 5.548], [3.733, 0.66, 5.645], [3.81, 6.628, 4.047], [2.666, 5.542, 8.067]]}}, "run_times": ["melt and quench on the learned potential PET-MAD-S 1.6 (with VASP's single points, to correct its pressure), 6 runs (97 to 103 atoms): 7,560 to 10,864 s each on 4 vCPUs (AMD EPYC).", "r²SCAN+rVV10 relaxation in VASP, 6 runs (97 to 103 atoms): 435 to 2,698 s each on 16 vCPUs (AMD EPYC, Intel Xeon).", "r²SCAN response to a field in VASP, 4 runs (99 to 103 atoms): 1,621 to 2,320 s each on 16 vCPUs (AMD EPYC).", "r²SCAN response to a field in VASP (again, by damped steps, as the Born charges had missed their sum rule), 2 runs (99 to 103 atoms): 2,495 to 3,866 s each on 16 vCPUs (AMD EPYC, Intel Xeon).", "r²SCAN+rVV10 force constants in VASP, 4 runs (99 to 103 atoms): 944 to 4,418 s each on 16 vCPUs (AMD EPYC, Intel Xeon).", "r²SCAN+rVV10 elastic constants in VASP, 6 runs (97 to 103 atoms): 1,710 to 2,871 s each on 16 vCPUs (AMD EPYC, Intel Xeon).", "HSE06 levels in VASP, 4 runs (99 to 103 atoms): 256 to 442 s each on 16 vCPUs (AMD EPYC, Intel Xeon).", "r²SCAN optical spectrum in VASP, 4 runs (99 to 103 atoms): 621 to 1,063 s each on 16 vCPUs (AMD EPYC, Intel Xeon)."]}